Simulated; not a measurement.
{"property": "capture of carriers at a defect's level", "host": "Hf₀.₅Zr₀.₅O₂ in hafnia's polar orthorhombic form, with Hf and Zr in alternate (001) planes", "formula": "HfZrO4", "space_group": "Pc", "defect": "C on a site of O next to La on a site of Zr", "symbol": "C_O–La_Zr", "level": "(+1/0)", "series": ["Capture at the levels of C_O–La_Zr in Hf₀.₅Zr₀.₅O₂ in hafnia's polar orthorhombic form, with Hf and Zr in alternate (001) planes", "Capture at the (+1/0) level of C_O in Hf₀.₅Zr₀.₅O₂ in hafnia's polar orthorhombic form, with Hf and Zr in alternate (001) planes, alone and with a neighbouring defect", "Capture at the (+1/0) level of La_Zr in Hf₀.₅Zr₀.₅O₂ in hafnia's polar orthorhombic form, with Hf and Zr in alternate (001) planes, alone and with a neighbouring defect"], "method": "Every value is calculated by DFT, and not measured, in our plane-wave PAW DFT code. Each is under its method's name: the screened hybrid HSE06; DD-r²SCAN, which is r²SCAN with a share of 1/ε∞ = 0.205 of unscreened exact exchange; the middle-range hybrid HISS; or plain r²SCAN, whose gap is too narrow. The cell has 144 sites, on r²SCAN's lattice, with one mean-value k-point and smooth cutoffs centred on 510 eV (HSE06 and HISS) and 540 eV (DD-r²SCAN and r²SCAN). Each charge's start came from a search of many sites, shapes and spins in r²SCAN and HSE06, on an earlier build. HSE06 relaxed those starts. To find two states that a downhill path joins, one charge's structure is then given the other charge and relaxed. Each method relaxed both states at those spins, and followed each along the line through the minima, with closed shells kept unpolarised. Lower electronic states were searched for at both minima's structures, and not at the other points. The points take a looser SCF tolerance than the default, which moved a test's energy by under 0.2 meV. Where the carrier leaves its orbital on the defect, the difference of the two curves is extended as a straight line. Levels have Kumagai and Oba's correction (Phys. Rev. B 89, 195205), and count from that method's own band edges. The ions beyond the cell are added, as a second vibration that a point charge displaces, to the relaxation energies, Huang–Rhys factors, light, barriers and cross-sections. Cross-sections follow Alkauskas, Yan and Van de Walle (Phys. Rev. B 90, 075202), on each method's anharmonic curves. All take HSE06's electron–phonon coupling with the bands within 26 meV of the edge, uncorrected for the cell's charge, and a point charge's Sommerfeld factor at HSE06's harmonic mean mass. That analysis is by our own code. There is no spin–orbit coupling, dispersion term, vibrational entropy or narrowing of the gap by vibrations.", "lab_check": {"result": "This kind missed most of the marks that were set before it was compared with measurements. Only its levels passed. The figures are HSE06's, mostly for Si, Ge and GaN, and no gate oxide or silicon nitride was checked.", "levels": "Passed in HSE06 and DD-r²SCAN, and missed in the other two. 55 of 57 were found, and missed by 0.13 eV on average (10% of the gap), and by up to 0.67. DD-r²SCAN's missed by 0.13, HISS's by 0.18 and r²SCAN's by 0.28. Differences within a host missed by 0.14 eV, which is 90% of their mean size, though those over 0.2 eV had the right sign in 93% of pairs. The only three in oxides (Ga₂O₃ and ZnO) were all about 0.4 eV too shallow (34 to 71% of their depth). HSE06's gaps of GaN and AlN are 8% too narrow, and the other hybrids' 5 to 16% too wide. Oxides' gaps may be further off.", "relaxation_energies": "Missed. 20 were too large by 0.17 eV on average (53% of the measured mean), as an offset and not a factor, and the other hybrids' were larger still. In GaN about 0.07 eV of that comes from how the measured ones are defined. Changes within a host were good to 28%, and those over 0.1 eV had the right sign in 96% of pairs. Ten phonon energies were 37% too low, largely as they leave out the ions beyond the cell.", "light": "Missed. All 16 energies were too low, by 0.45 eV on average (17%; DD-r²SCAN's missed by 12% and HISS's by 11%) and by up to 1.3 in ZnO, though changes over 0.2 eV within a host all had the right sign. Ten widths in GaN were within 11% on average, but their order was unreliable.", "cross_sections": "Missed badly. 30 of 44 got a value. The 16 that release under three times their relaxation energy were off by a median factor of 10, and by up to 10⁵. The other 14 were off by a median factor of about 6,000, and by up to 10¹⁰ or more, nearly all too low, as were all 7 at attractive centres.", "barriers": "Missed. The cross-sections' own had a value for only 11, which missed by 0.02 eV on average, or as much as their size. Of the 16 classical barriers on the curves, 8 were under 0.1 eV, and the rest were 0.12 to 2.3 eV. So a high barrier or a small cross-section here doesn't show that the real capture is slow."}, "known_error": "A random sample, of 69 levels of 25 defects, was repeated in HSE06 in a cell about twice as large, at one k-point. In gaps over 2 eV the levels moved by 0.3% of the gap on average, the relaxation energies by 1.5% of their mean and the barriers by 5% of theirs. In narrower gaps those were 1.3%, 7% and 27%, the last mostly in a few cases. Cross-sections typically moved under twofold, but at worst by over 10⁵ (in Ge). By the later, fuller set of those repeats, about one in nine distances between the minima, and one in seven Huang–Rhys factors, moved by 10% or more. Searching 26 crossings in all coordinates changed their barriers by about 20% of their mean, and lowered 5 by over 0.1 eV. In a small cell, VASP's HSE06 repeated 172 sums of the two relaxation energies to 0.3% of their mean in the wider gaps, and to 0.5% in the narrower. In one more it ended in another electronic state, and was 55% higher. A barrier that rests on an extended curve is rough. Searching 61 defects again, with three times the random moves, found a lower state at 7 of their 183 stable charges (4%).", "definitions": "Q is the mass-weighted distance along the straight line from the higher charge's minimum (x = 0) to the lower's (x = 1). A charge's relaxation energy is its energy at the other's structure above its own minimum. Its phonon energy is from the cell's curvature along Q about that minimum, and its Huang–Rhys factor counts the phonons in its relaxation. A barrier on the curves is the least classical energy at which the two states meet, with the carrier at its band's edge. Tunnelling or a crossing off the line can make a real activation energy far lower, and a repulsive centre's field adds to it. Marcus's is (released − λ)²/4λ, for the mean relaxation energy λ, where the two are within twofold. A capture is inverted if it releases more than the final charge's relaxation energy. Light's energies are vertical ones, between the level and that band's edge. They're given where they lie in the gap and both charges keep the carrier on the defect, and don't show that it glows. A width is at half height, for a Gaussian. It takes one vibration along the line for all those in the cell, and so is narrower than they would give wherever soft and stiff ones both take part. A cross-section is for direct capture by many phonons alone, into one final structure, and is the coefficient over √(3kT/m), with the density-of-states mass. It leaves out capture through excited or hydrogen-like states, other vibrations, Auger capture and light, so a real one can be far larger. The carrier is taken to be in its band, though many oxides trap holes by themselves. A host's atom between the sites, with an empty site beside it, has sometimes just swung aside by about 1 Å, with its bonds whole. A small v is a vacancy.", "notes_with_values_in_HSE06_unless_they_name_another_method": ["In this host HSE06 traps a hole with no defect, about 0.35 eV from its band's edge. So a defect binds one only by as much as its level is deeper than that.", "Some of these results are doubtful; see the notes after them."], "band_gap_eV": {"HSE06": 5.62, "DD-r²SCAN": 6.33, "HISS": 6.49, "r²SCAN": 4.47}, "level_above_valence_band_eV": {"HSE06": 3.21, "DD-r²SCAN": 3.45, "HISS": 3.75, "r²SCAN": 2.29}, "distance_between_the_minima_u½Å": {"HSE06": 5.47, "DD-r²SCAN": 5.38, "HISS": 5.47, "r²SCAN": 5.31}, "longest_move_of_an_atom_Å": {"HSE06": 0.54, "DD-r²SCAN": 0.53, "HISS": 0.56, "r²SCAN": 0.55}, "part_of_each_relaxation_energy_from_ions_beyond_the_cell_eV": 0.29, "states": [{"charge": 1, "net_spin_μB": 0, "structure_in_HSE06": "One C lies between the sites, with 2 O at 1.47 to 1.49 Å, 2 Hf at 2.15 to 2.39 Å, 1 Zr at 2.46 Å and 1 La at 2.77 Å. One La lies on a 7-fold site of Zr, with 7 O at 2.28 to 2.77 Å and 1 C at 2.77 Å. Those two atoms are 2.77 Å apart. Of the host's other atoms, these have drawn together: Hf–O from 3.28 to 2.40 Å.", "relaxation_energy_eV": {"HSE06": 1.63, "DD-r²SCAN": 1.62, "HISS": 1.76, "r²SCAN": 1.4}, "phonon_energy_meV": {"HSE06": 52, "DD-r²SCAN": 52, "HISS": 56, "r²SCAN": 47}, "Huang_Rhys_factor": {"HSE06": 29.0, "DD-r²SCAN": 29.0, "HISS": 30.0, "r²SCAN": 27.0}}, {"charge": 0, "net_spin_μB": 1, "structure_in_HSE06": "One C lies 0.90 Å from a 4-fold site of O, with 1 O at 1.40 Å, 2 Hf at 2.15 to 2.59 Å, 1 Zr at 2.17 Å and 1 La at 2.58 Å. One La lies on a 7-fold site of Zr, with 7 O at 2.29 to 2.76 Å and 1 C at 2.58 Å. Those two atoms are 2.58 Å apart. Of the host's other atoms, these have drawn together: Hf–O from 3.28 to 2.61 Å.", "relaxation_is_a_rough_one_from_an_extended_curve_in": "HSE06, DD-r²SCAN, HISS and r²SCAN", "relaxation_energy_eV": {"HSE06": 2.78, "DD-r²SCAN": 2.98, "HISS": 3.11, "r²SCAN": 2.61}, "phonon_energy_meV": {"HSE06": 33, "DD-r²SCAN": 34, "HISS": 35, "r²SCAN": 32}, "Huang_Rhys_factor": {"HSE06": 79.0, "DD-r²SCAN": 83.0, "HISS": 85.0, "r²SCAN": 75.0}}], "electron_capture": {"reaction": "C_O–La_Zr(+1) + e⁻ → C_O–La_Zr(0)", "centre": "attractive", "energy_released_eV": {"HSE06": 2.41, "DD-r²SCAN": 2.88, "HISS": 2.75, "r²SCAN": 2.18}, "barrier_rests_on_an_extended_curve_in": "HSE06, DD-r²SCAN, HISS and r²SCAN", "barrier_on_the_curves_eV": {"HSE06": 0.03, "DD-r²SCAN": 0.0, "HISS": 0.03, "r²SCAN": 0.04}, "Marcus's_barrier_eV": {"HSE06": 0.0, "DD-r²SCAN": 0.04, "HISS": 0.01, "r²SCAN": 0.0}, "absorbed_light_that_frees_the_carrier_eV": {"HSE06": 4.03, "DD-r²SCAN": 4.5, "HISS": 4.51, "r²SCAN": 3.58}, "doubts_on_the_cross_section": "A value over 2.4e-14 cm² passes what s-wave scattering allows at 300 K, so it only shows that the capture is very fast.", "direct_multiphonon_cross_section_at_300_K_cm²": {"HSE06": 1.3e-14, "DD-r²SCAN": 3.1e-14, "HISS": 1.4e-14, "r²SCAN": 8.4e-15}, "its_range_among_the_hybrids_in_decades": 0.4, "in_HSE06": {"coupling_eV_per_u½Å": 0.0069, "coupling_taken_at": "C_O–La_Zr(0)", "Sommerfeld_factor_at_300_K": 9.2, "coefficient_at_300_K_cm³_per_s": 1.1e-07, "cross_section_cm²": {"150 K": 2.3e-14, "450 K": 9.4e-15}, "its_activation_energy_near_300_K_eV": -0.02}}, "hole_capture": {"reaction": "C_O–La_Zr(0) + h⁺ → C_O–La_Zr(+1)", "centre": "neutral", "energy_released_eV": {"HSE06": 3.21, "DD-r²SCAN": 3.45, "HISS": 3.75, "r²SCAN": 2.29}, "barrier_on_the_curves_eV": {"HSE06": "not found, as the level stops moving", "DD-r²SCAN": "not found, as the level stops moving", "HISS": "not found, as the level stops moving", "r²SCAN": "not found, as the level stops moving"}, "Marcus's_barrier_eV": {"HSE06": 0.12, "DD-r²SCAN": 0.14, "HISS": 0.18, "r²SCAN": 0.01}, "emitted_light_eV": {"HSE06": 1.59, "DD-r²SCAN": 1.83, "HISS": 1.99, "r²SCAN": 0.89}, "its_width_at_0_K_eV": {"HSE06": 0.4, "DD-r²SCAN": 0.4, "HISS": 0.4, "r²SCAN": 0.39}, "no_cross_section": "The curves give none."}, "agreement_between_methods": {"the_level_lies": {"in the gap's upper half": "HSE06, DD-r²SCAN, HISS and r²SCAN"}, "the_electron's_capture_is": {"not inverted": "HSE06, DD-r²SCAN, HISS and r²SCAN"}, "the_hole's_capture_is": {"inverted": "HSE06, DD-r²SCAN, HISS and r²SCAN"}, "range_of_λ_among_the_hybrids_as_percent_of_its_mean": 10}, "atoms_in_HSE06": {"orbital_that_takes_the_carrier": "By Löwdin's projections at x = 0.4 and one k-point, which can make like atoms differ, it has 34% on C1 (mostly p), 16% on Zr1 (mostly d) and 14% on O2 (mostly p), and 3% on the half of the atoms that is furthest from the defect.", "bonds_and_near_distances_that_change_most_Å_from_+1_to_0": ["O2–C1 1.494 → 2.533", "Zr3–O2 2.859 → 2.253", "Zr1–C1 2.460 → 2.175", "Hf1–O11 2.396 → 2.610", "Hf2–C1 2.392 → 2.594", "C1–La1 2.774 → 2.582"], "columns": "atom | place at x = 0, in Å from the defect's middle | move to x = 1, in Å | moments at x = 0 and 1, in μB | Bader charges likewise", "nearest_atoms": ["C1 | 0.71 0.82 0.86 | -0.06 0.16 -0.48 | 0.00 0.46 | -0.14 -0.54", "La1 | -0.71 -0.82 -0.86 | 0.01 0.01 -0.04 | 0.00 0.04 | 2.18 2.17", "O1 | 1.20 2.21 0.84 | -0.06 0.02 -0.07 | 0.00 0.15 | -1.27 -1.28", "O2 | 0.76 0.34 2.27 | -0.10 -0.23 0.48 | 0.00 0.04 | -1.23 -1.37", "Hf1 | -1.02 1.73 1.74 | 0.14 -0.09 -0.02 | 0.00 0.03 | 2.65 2.63", "O3 | 0.09 -2.67 -1.94 | -0.01 -0.02 0.00 | 0.00 0.00 | -1.35 -1.35", "O4 | -1.54 -1.90 1.05 | 0.01 0.01 -0.01 | 0.00 0.00 | -1.36 -1.36", "Hf2 | 2.29 -0.89 1.39 | -0.14 0.07 0.08 | 0.00 0.09 | 2.68 2.72", "O5 | 0.87 0.26 -2.36 | -0.01 -0.01 -0.09 | 0.00 0.01 | -1.38 -1.38", "O6 | -1.99 0.61 -2.37 | 0.00 0.01 -0.02 | 0.00 0.00 | -1.39 -1.39", "O7 | -2.30 0.57 0.37 | 0.01 -0.02 -0.01 | 0.00 0.01 | -1.38 -1.38", "O8 | -2.67 -1.91 -1.86 | -0.01 0.00 -0.01 | 0.00 0.00 | -1.35 -1.35", "Zr1 | 1.93 1.54 -1.15 | 0.04 -0.02 -0.12 | 0.00 0.06 | 2.68 2.59", "O9 | 3.28 0.49 0.11 | -0.07 0.00 0.02 | 0.00 0.02 | -1.39 -1.39", "Zr2 | 1.79 1.53 3.97 | -0.06 -0.05 0.03 | 0.00 0.01 | 2.76 2.74", "Zr3 | -1.00 -1.01 4.08 | 0.11 0.09 -0.06 | 0.00 0.00 | 2.73 2.74", "O10 | 0.49 0.12 5.07 | 0.00 -0.01 0.21 | 0.00 0.00 | -1.41 -1.39", "O11 | -2.54 3.03 3.05 | -0.02 0.04 0.06 | 0.00 0.00 | -1.41 -1.40"]}, "curves_in_HSE06": {"columns": "x | Q in u½Å | the cell's energy in eV above its own minimum, of C_O–La_Zr(+1) | of C_O–La_Zr(0). Brackets mark a point that the curve leaves out, as one charge's electrons are changing their state there or before it, and a dash one that wasn't obtained.", "points": ["-0.36 | -1.98 | 2.685 | –", "-0.29 | -1.60 | 1.451 | –", "-0.21 | -1.16 | 0.607 | (2.859)", "-0.19 | -1.03 | 0.450 | (2.702)", "0.00 | 0.00 | 0.000 | (2.184)", "0.20 | 1.09 | 0.204 | 1.822", "0.40 | 2.19 | 0.535 | 1.160", "0.60 | 3.28 | 0.829 | 0.547", "0.80 | 4.37 | 1.075 | 0.145", "1.00 | 5.47 | 1.341 | 0.000", "1.20 | 6.56 | 1.751 | 0.165", "1.38 | 7.52 | 2.347 | 0.623", "1.55 | 8.48 | 3.250 | 1.426", "1.72 | 9.43 | 4.532 | 2.632"]}, "host_crystal": {"primitive_cell_Å": ["0.0000 5.0511 0.0000", "-0.0077 0.0000 5.0781", "5.2654 0.0000 -0.0080"], "supercell_matrix": [[-2, 1, -1], [1, -2, -1], [-1, -2, 1]], "nearest_image_Å": 12.5, "means_over_directions_in_r²SCAN": {"optical_permittivity": 4.88, "static_permittivity": 23.6, "mean_longitudinal_optical_phonon_meV": 83}, "masses_of_one_band_and_valley_in_HSE06": {"electron": {"density_of_states": 1.8, "harmonic_mean": 1.8}, "hole": {"density_of_states": 2.5, "harmonic_mean": 1.7}}}, "notes_on_the_results": {"notes_with_values_in_HSE06_unless_they_name_another_method": ["At the other charge's structure C_O–La_Zr(+1) has a lower electronic state than the one whose values are given: by 0.07 eV in DD-r²SCAN (net spin 0 μB).", "In HSE06, DD-r²SCAN, HISS and r²SCAN the level stops moving along the line before it reaches the valence band. An excited state, which an extended curve may follow, or other motions could still take it there, so this doesn't show that holes are captured slowly."]}, "run_times": ["HSE06 relaxation and search for lower electronic states in our DFT code, 3 runs (144 atoms): 30 to 42 s each on one H100.", "HSE06 in our DFT code: both charges' relaxations, the points of both curves, and the searches for lower electronic states (144 atoms): 328 s on one H100.", "HSE06 relaxation of the perfect supercell, and band edges in the primitive cell, in our DFT code (144 atoms): 24 s on one H200.", "HSE06 electron–phonon couplings with the band edges in our DFT code (144 atoms): 144 s on one H100.", "DD-r²SCAN in our DFT code: both charges' relaxations, the points of both curves, and the searches for lower electronic states (144 atoms): 274 s on one H100.", "DD-r²SCAN relaxation of the perfect supercell, and band edges in the primitive cell, in our DFT code (144 atoms): 24 s on one H200.", "HISS in our DFT code: both charges' relaxations, the points of both curves, and the searches for lower electronic states (144 atoms): 322 s on one H100.", "HISS relaxation of the perfect supercell, and band edges in the primitive cell, in our DFT code (144 atoms): 34 s on one H200.", "r²SCAN in our DFT code: both charges' relaxations, the points of both curves, and the searches for lower electronic states (144 atoms): 1,314 s on 32 vCPUs (Intel Xeon 6975P-C).", "r²SCAN relaxation of the perfect supercell, and band edges in the primitive cell, in our DFT code (144 atoms): 17 s on 32 vCPUs (AMD EPYC)."]}